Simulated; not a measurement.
{"formula": "Ti3Pd2Al3", "space_group": "Immm", "property": "magnetic moments under pressure", "method": {"name": "r²SCAN, from cells of slightly less and more volume with the shape and atoms relaxed, at 0 K", "program": "dft", "known_error": "In our tests of r²SCAN on three strongly magnetic metals, the net moment's fall with pressure was within 12% of the measured one in two of them, but three times too small in YFe₂, and in 29 crystals whose d ln m/d ln V was 1 or more, another meta-GGA found no magnetic order in half, and typically differed by a factor of two in the rest."}, "notes": ["The remaining notes are on the crystal's structure and ground state.", "r²SCAN can give a metal moments that are too large, or that the real one lacks, and can choose the wrong order."], "caution": "The crystal's structure or ground state is in some doubt; see the notes after the results.", "structure": {"cell": {"a": 4.045, "b": 4.084, "c": 15.073}, "sites": [["Ti", "2a", 0, 0, 0], ["Ti", "4j", 0.5, 0, 0.1275], ["Pd", "4i", 0, 0, 0.247], ["Al", "2c", 0.5, 0.5, 0], ["Al", "4j", 0.5, 0, 0.3655]], "relaxed_in": "r²SCAN", "starting_structure": "a calculated one from the Alexandria database"}, "values": {"log_moment_slope_with_log_volume": 3.23, "hydrostatic_bulk_modulus_GPa": 131}, "ground_state": {"method": "r²SCAN", "program": "dft", "energy_above_hull_meV_per_atom": 36, "magnetic_order": "ferromagnetic", "kind_of_order_is_decided_in_this_method": false}, "notes_on_the_results": {"notes": ["With 2% less and more volume (steps of 0.02 in ln V), and the shape and atoms relaxed, in the same magnetic order, the pressure changes by +2.74 and −2.49 GPa, which is a bulk modulus of 131 GPa. Each 1% of volume changes a by 0.44%, b by 0.42% and c by 0.14%.", "The integral of the spin density's size, which is 0.27 μB per atom, changes by −6.07% when squeezed and by +6.87% when stretched, so d ln m/d ln V is 3.23. The net moment changes by −0.117 and +0.134 μB per formula unit.", "The remaining notes are on the crystal's structure and ground state.", "The magnetic order is undecided, since the lowest states are too close to rank with confidence."]}, "run_times": {"this_property": ["r²SCAN relaxation in a fixed cell, 8 runs (8 atoms, 768 k-points, spin-polarised): from 19 s (1 step) to 3.9 min (4 steps) on 16 vCPUs (Intel Xeon), summing to 8.0 min."]}}